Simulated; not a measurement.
{"series": "The residual resistivity of Al2Ca (C15) with defects, about 6 for each 100 of all the crystal's sites", "what_changes": "the defect", "about": "These values are gathered from the members' own records, and the series may have further members that aren't given here. A pair of members is compared in the methods that have both. The methods disagree on it if two put it in opposite orders, each by more than any stated margin, and it's otherwise too close to tell if one is within that margin. Signs are counted likewise. A percentage is null where the mean size is within the margin. Agreement between methods doesn't show that they're right.", "quantities": [{"quantity": "the residual resistivity, in µΩ·cm", "methods_and_checks": ["The Kubo–Greenwood formula on plane-wave DFT in VASP, with our own extrapolation from an added scattering rate η to none, in three random supercells of about 200 sites, with their atoms at rest after relaxations by a learned potential and then PBEsol. The cells' scatter leaves a value unsure by several per cent or more, in all the methods alike, so close members' order is unsure. We didn't calculate whether a crystal would hold so much disorder. We compared about 680 of our results with about 3 defects for each 100 sites, in PBEsol, with the dilute limit by another method and program, which they needn't match exactly. In hosts with ample carriers, about 530 defects with no spin gave a median of 0.99 times that limit, with four fifths between 0.78 and 1.22 times, and all between 0.3 and 2.5. Another 70 weak scatterers, whose limit is under 5 µΩ·cm, gave 0.8 to 2.3 times, and 34 that were run with spin 0.2 to 1.9. In semimetals and other hosts with few carriers, 46 gave 0.1 to 3.3 times. That leaves out the cases that we call unresolved and ten whose guests lay in another place, and no larger amount was compared. The functionals share these errors, so their spread is no bound on them. This method narrowly passed its lab check on crystals. r²SCAN (or PBEsol, for three with moments) was off by a factor of 1.32 on average, where our limit for passing is 1.35, against the measured residual resistivities of 21 crystals with 2 to 26% of vacancies or solutes. It gave 0.6 to 1.3 times the measured value, but 3.5 times for one nitride whose perfect crystal is unstable. It put in the right order all ten pairs that differ only in amount, and whose measured values differ by over 20%. None had interstitials or exchanged atoms, and none was of NiAl, TiN, Ru, Mo, Rh or Ir."], "members": [{"member": "Al on sites of Ca", "r²SCAN": 32.5, "PBEsol": 32.2, "LDA": 32.7}, {"member": "Ca on sites of Al", "r²SCAN": 76.1, "PBEsol": 70.1, "LDA": 70.3}, {"member": "vacancies on sites of Al", "r²SCAN": 63.6, "PBEsol": 56.3, "LDA": 56.1}, {"member": "vacancies on sites of Ca", "note": "The perfect crystal should give zero, but gives 2.1 µΩ·cm in PBEsol and 2.2 µΩ·cm in LDA, as the fit can take low transitions between a crystal's own bands for scattering. This value may be too high by about as much.", "r²SCAN": 21.9, "PBEsol": 20.8, "LDA": 21.0}], "agreement": {"margin": 2.0, "all methods": {"on_each_member's_sign": {"agree": 4, "disagree": 0}, "on_each_pair's_order": {"agree": 6, "disagree": 0}}, "PBEsol against r²SCAN": {"on_each_member's_sign": {"agree": 4, "disagree": 0}, "on_each_pair's_order": {"agree": 6, "disagree": 0}, "mean_difference": -3.67, "mean_absolute_difference_as_percent_of_the_mean_size": 7.6, "mean_absolute_difference_in_changes_between_members_as_percent_of_their_mean_size": 13.4}, "LDA against r²SCAN": {"on_each_member's_sign": {"agree": 4, "disagree": 0}, "on_each_pair's_order": {"agree": 6, "disagree": 0}, "mean_difference": -3.5, "mean_absolute_difference_as_percent_of_the_mean_size": 7.4, "mean_absolute_difference_in_changes_between_members_as_percent_of_their_mean_size": 14.5}}}]}